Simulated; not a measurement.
{"formula": "MgGa8Al2", "space_group": "P-1", "property": "optical response and colour of a metal", "method": {"name": "r²SCAN", "program": "dft", "known_error": "In our tests on 21 metals, its reflectance near 633 nm missed the measured one by 4 percentage points in the median, but by 19 to 28 in copper, TiN and AuAl₂, and in an earlier test by 38 in VN."}, "notes": ["The spectrum is that of independent particles, without local fields or spin–orbit coupling. The free electrons' damping isn't calculated, but taken as 0.1 eV. The transitions between bands are smeared by 0.1 eV, and their lifetimes, which would smooth peaks and dips, are left out.", "A reflectance is a flat surface's at normal incidence, and the colour is that of its mirror reflection in daylight. They and ε are means over polarisations. The film is free-standing and has that mean ε, and the sunlight is AM1.5G. The sphere is far smaller than the wavelength, and a value for a range is a mean over photon energy.", "The lowest plasmon is taken as the first energy at which ε₁ rises through zero with an ε₂ under 2, or under 5 if that zero is sharp. The strongest peak of energy loss can lie far higher. Over 8 eV ε₁ often grazes zero, so the plasmon can be many eV wide, and another zero could have counted. Its energy hasn't been tested against measurement.", "The remaining notes are on the crystal's structure and ground state.", "The crystal's structure is within 0.1 Å of space group C2/m."], "values": {"unscreened_plasma_energy_of_free_electrons_eV": 8.52, "least_unscreened_plasma_energy_over_polarisations_eV": 7.96, "polarisation_of_plasmon_and_onset": "in the direction in which the crystal conducts best", "lowest_plasmon_eV": 14.0, "interband_onset_eV": null, "reflectance_percent": {"450 nm": 90, "550 nm": 90, "633 nm": 89, "650 nm": 89}, "permittivity_at_633_nm": {"ε1": -53, "ε2": 25}, "interband_ε2": {"0.5 eV": 326, "0.75 eV": 186, "1 eV": 111, "1.25 eV": 67, "1.5 eV": 41, "2 eV": 23, "3 eV": 6.7, "5 eV": 1.2}, "plasmonic_quality_−ε1/ε2_at_633_nm": 2.1, "colour_CIELAB": {"L*": 96, "a*": 0, "b*": -1, "C*": 1}, "sunlight_absorbed_by_an_opaque_piece_percent": 9, "daylight_through_a_10_nm_film_percent": 8, "width_of_hyperbolic_range_eV": 0.0, "absorption_of_a_small_sphere_in_water_um2_per_um3": {"400 to 700 nm": 2.7, "700 to 1350 nm": 0.71}, "mean_interband_ε2_from_800_to_2500_nm": 130}, "structure": {"cell": {"a": 3.843, "b": 6.864, "c": 7.838, "alpha": 74.5, "beta": 76.21, "gamma": 90.05}, "sites": [["Mg", "1a", 0, 0, 0], ["Ga", "2i", 0.0981, 0.4231, 0.807], ["Ga", "2i", 0.1794, 0.8945, 0.6392], ["Ga", "2i", 0.3498, 0.8228, 0.2993], ["Ga", "2i", 0.45, 0.2963, 0.0997], ["Al", "2i", 0.2785, 0.3765, 0.443]], "relaxed_in": "r²SCAN", "starting_structure": "a calculated one from the Alexandria database"}, "ground_state": {"method": "r²SCAN", "program": "dft", "energy_above_hull_meV_per_atom": 108, "magnetic_order": "none"}, "notes_on_the_results": {"notes": ["The free electrons' plasma energy is 8.52 eV (9.1 at 3° from a, 8.5 along b and 8.0 nearly perpendicular to the ab plane). The plasmon is given for light polarised in the direction in which the crystal conducts best. With the transitions between bands, the lowest plasmon lies at 14.00 eV, where that polarisation's ε₁ rises through zero and ε₂, with the free electrons' part, is 0.06.", "For light polarised in the direction in which the crystal conducts best, the ε₂ of the transitions between bands is already over 1 at 0.3 eV, the lowest energy that is looked at, so no onset is given. A clear window, in which it stays under 1 just above the plasmon, is looked for only where the plasmon lies under 5 eV.", "At 633 nm, depending on the polarisation, the reflectance runs from 85 to 92%, a contrast of 7 points.", "The absorption of a small sphere of it in water has no strong, clear peak between 0.5 and 5 eV, but rises to 24 μm² per μm³ by 5 eV. The sphere's plasmon needs ε₁ near −3.5 and a small ε₂."]}, "run_times": {"this_property": ["r²SCAN single point with independent-particle optics (11 atoms, 330 k-points, 165-point k-mesh for the optics, 121 bands, k·p interpolation between the k-points): 94 s on 16 vCPUs (AMD EPYC)."]}}